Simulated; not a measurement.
{"formula": "Mg2Ni3O8", "space_group": "C2/m", "property": "lattice thermal conductivity", "of": {"temperature_K": 600}, "method": {"name": "the phonons' Boltzmann equation with three-phonon, four-phonon and isotope scattering, and wave-like tunnelling between branches, on forces from r²SCAN+U", "program": "The DFT code, phono3py 4.13 and FourPhonon 1.3, with our own scripts for the force constants", "known_error": "In our test of r²SCAN near 300 K on 44 crystals that are bonded in three dimensions, it lay typically 13% above single crystals' measured values and 50% above polycrystals', and one in ten was off by a factor of 2."}, "notes": ["The crystal is taken as perfectly ordered, and any mixing of its elements on one kind of site, as in a solid solution, would usually lower the conductivity, and greatly if their masses differ widely.", "The conductivity is a mean over directions, for the perfect lattice as it is at 0 K, whether or not that survives to this temperature.", "The force constants were fitted to the forces in 108 randomly displaced supercells, with Born charges found by perturbation theory with r²SCAN+U.", "The strongest bonds set the cubic forces' share, which says little of a loosely held atom.", "The carriers' medians are weighted by the heat that each mode carries, and that of the free path needn't be the product of the other two. These medians follow whichever modes still carry the heat, so more scattering can raise them.", "Branches are counted from the lowest at each wavevector.", "The phonons' mesh has 630 wavevectors, and a listed mode's share of the heat is that of all its equivalent wavevectors together. The modes nearest Γ also stand for the longer waves that the mesh misses, so their shares, and those of the lowest frequencies, depend on the mesh.", "Tunnelling between branches is in the conductivity, and is left out of the shares of the heat and of the medians.", "The grains' walls are taken to scatter every phonon. The values by axis within one grain have the bulk crystal's tunnelling.", "An element's sites are numbered in the order in which the structure lists them.", "Wavevectors q are in the reciprocal axes of the conventional cell.", "The remaining notes are on the crystal's structure and ground state.", "In a compound of low-spin Fe, Co or Ni without moments, the gap in r²SCAN+U can be too wide as well as too narrow."], "caution": "The crystal's structure or ground state is in some doubt; see the notes after the results.", "structure": {"cell": {"a": 9.949, "b": 5.584, "c": 4.742, "beta": 108.07}, "sites": [["Mg", "4i", 0.2804, 0, 0.8562], ["Ni", "2a", 0, 0, 0], ["Ni", "4h", 0, 0.2544, 0.5], ["O", "4i", 0.103, 0, 0.402], ["O", "4i", 0.3918, 0, 0.564], ["O", "8j", 0.1122, 0.2263, 0.8911]], "relaxed_in": "r²SCAN+U (U = 2.4 eV on Ni)", "starting_structure": "a calculated one from the Alexandria database"}, "values": {"conductivity_W_per_m_K": 11, "conductivity_by_axis_W_per_m_K": {"a": 7.8, "b": 13, "c": 13}, "principal_conductivities_W_per_m_K": [6.9, 13, 13], "isotopically_pure_conductivity_W_per_m_K": 11, "conductivity_in_100_nm_grains_W_per_m_K": 8.0, "conductivity_by_axis_within_one_100_nm_grain_W_per_m_K": {"a": 5.5, "b": 9.7, "c": 9.5}, "frequency_below_which_heat_is_carried_in_100_nm_grains_cm-1": {"50%": 126, "90%": 287}, "percent_of_heat_by_the_lowest_three_branches_in_100_nm_grains": 73, "lattice_thermal_diffusivity_mm2_per_s": 2.8, "isochoric_heat_capacity_MJ_per_m3_K": 3.88, "heat_carriers": {"median_free_path_nm": 25, "median_speed_km_per_s": 4.5, "median_lifetime_ps": 5.0, "percent_of_heat_capacity_that_carries_half_the_heat": 1.1}, "frequency_below_which_heat_is_carried_cm-1": {"50%": 105, "90%": 251}, "percent_of_heat_by_frequency_cm-1": {"0 to 50": 10, "50 to 100": 38, "100 to 150": 24, "150 to 200": 11, "200 to 250": 7, "250 to 300": 4, "300 to 350": 2, "over 350": 5}, "percent_of_heat_by_branch": {"1": 16, "2": 36, "3": 27, "4": 4, "5": 3, "6": 2, "7 to 39": 11}, "modes_that_carry_the_most_heat": [{"branch": 3, "at": "q = (0, 1/7, 0)", "equivalent_wavevectors": 2, "frequency_cm-1": 71, "speed_km_per_s": 8.1, "lifetime_ps": 23, "percent_of_heat": 3.1}, {"branch": 3, "at": "q = (1/5, 1/7, −1/9)", "equivalent_wavevectors": 4, "frequency_cm-1": 96, "speed_km_per_s": 7.7, "lifetime_ps": 13, "percent_of_heat": 2.4}, {"branch": 3, "at": "q = (1/5, 0, 0)", "equivalent_wavevectors": 2, "frequency_cm-1": 54, "speed_km_per_s": 7.5, "lifetime_ps": 26, "percent_of_heat": 2.3}, {"branch": 2, "at": "q = (1/5, 1/7, 0)", "equivalent_wavevectors": 4, "frequency_cm-1": 52, "speed_km_per_s": 4.9, "lifetime_ps": 28, "percent_of_heat": 2.2}, {"branch": 3, "at": "q = (0, 0, 1/9)", "equivalent_wavevectors": 2, "frequency_cm-1": 62, "speed_km_per_s": 8.0, "lifetime_ps": 16, "percent_of_heat": 1.9}, {"branch": 2, "at": "q = (0, 1/7, 0)", "equivalent_wavevectors": 2, "frequency_cm-1": 41, "speed_km_per_s": 4.8, "lifetime_ps": 37, "percent_of_heat": 1.8}, {"branch": 2, "at": "q = (0, 1/7, 1/9)", "equivalent_wavevectors": 4, "frequency_cm-1": 55, "speed_km_per_s": 4.6, "lifetime_ps": 25, "percent_of_heat": 1.7}, {"branch": 2, "at": "q = (1/5, 0, −1/9)", "equivalent_wavevectors": 2, "frequency_cm-1": 36, "speed_km_per_s": 4.5, "lifetime_ps": 46, "percent_of_heat": 1.7}], "heat_capacity_weighted_anharmonic_linewidth_percent_of_frequency": 1.8, "cubic_forces_at_classical_thermal_displacements_percent_of_harmonic": 19, "four_phonon_percent_of_heat_carrying_phonons_scattering": 10, "tunnelling_percent_of_conductivity": 5}, "ground_state": {"method": "r²SCAN+U", "program": "dft", "energy_above_hull_meV_per_atom": 74, "magnetic_order": "none"}, "notes_on_the_results": {"notes": ["The direction of the lowest principal value lies 5° from the normal to b and c.", "The conductivity would be 12% higher without four-phonon scattering, and 2% lower in the relaxation-time approximation.", "Our own correction for the longest sound waves, which phono3py's mesh samples poorly, gives 12% of the conductivity.", "Tunnelling isn't calculated again for the mean values without four-phonon scattering, with one isotope of each element and in grains, but is held at 0.59 W/(m K).", "By the fitted force constants, the lowest optical mode at Γ is 244 cm⁻¹, with 83% of its kinetic energy on Mg and 14% on O; and the lowest mode of the waves that double the cell, at the zone-boundary point q = (1, 0, 0), is 29 cm⁻¹, moving the atoms mostly along c, with 54% of its kinetic energy on Ni (37% on Ni2 and 17% on Ni1) and 39% on O (18% on O3 and 12% on O1). Under 40 cm⁻¹ the fit can be off by tens of cm⁻¹, and can hide a weak instability. But a separate calculation by frozen waves gave 44 cm⁻¹ for the lowest mode of the waves that double the cell. So at least one of the two calculations is off there, and the conductivity may be too.", "A separate calculation of its harmonic spectrum, by frozen waves, found no imaginary mode at its own wavevectors.", "The remaining notes are on the crystal's structure and ground state.", "Learned potentials relaxed some other structures of this formula and put them higher, and DFT didn't calculate them, so one may still be lower."]}, "run_times": {"this_property": ["Drawing of randomly displaced supercells: 1 s on 4 vCPUs (Intel Xeon).", "r²SCAN+U single point, 90 runs: from 7 s (52 atoms, 12 k-points) to 33 s (65 atoms, 3×3×3 k-mesh) on 16 vCPUs, summing to 23 min.", "r²SCAN+U single point, 22 runs (39 atoms): from 22 s (16 k-points) to 32 s (18 k-points) on 4 vCPUs (AMD EPYC), summing to 11 min.", "r²SCAN+U DFPT permittivity and Born charges with their ground state (13 atoms, 189 k-points, 320-point k-mesh for the field's response in a reduced basis): 4.4 min on 16 vCPUs (AMD EPYC).", "phono3py and FourPhonon, phonon Boltzmann transport with three-phonon scattering and randomly sampled four-phonon processes, after a fit of force constants to given forces (13 atoms, 630 three-phonon q-points): 8.2 min on 16 vCPUs (AMD EPYC).", "Together these used 10 vCPU-hours."]}}